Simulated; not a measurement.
{"material": "amorphous Fe₈₀P₁₃C₇", "nominal_atomic_percent": {"C": 7.0, "Fe": 80.0, "P": 13.0}, "how_its_cells_were_made": "The learned potential PET-OMat-S 1.0 cooled 4 melts of about 100 atoms (starting temperature 2400 to 2600 K) at 65 to 73 K/ps, with its pressure corrected to DFT's, to 45% of their starting temperature, and then to 300 K in a few ps. VASP, in r²SCAN at one k-point, with collinear spin from a ferromagnetic start, then relaxed each glass's atoms and volume at 0 K. So fast a quench leaves more disorder than a real glass has, and the composition may really crystallise or unmix.", "cell": "Number 1 of 4. One cell's values scatter about the glass's.", "atoms_in_the_cell": {"C": 7, "Fe": 83, "P": 14}, "structure": {"method": "A learned potential's quench, relaxed in r²SCAN by VASP.", "cubic_cell_side_angstrom": 10.604, "positions_angstrom": {"C": [[4.59, 6.88, 4.96], [3.34, 4.41, 10.21], [7.61, 4.1, 6.64], [2.14, 5.66, 2.45], [7.24, 2.11, 3.88], [8.17, 5.42, 10.39], [6.27, 1.29, 6.92]], "Fe": [[2.23, 9.27, 5.72], [7.13, 2.88, 1.87], [6.52, 9.07, 8.71], [1.97, 8.95, 10.0], [7.03, 9.04, 3.43], [0.7, 0.36, 9.76], [4.58, 3.59, 8.87], [6.2, 7.04, 1.58], [2.74, 9.25, 3.22], [0.74, 8.11, 3.72], [10.5, 6.09, 8.13], [10.37, 7.87, 10.12], [4.48, 9.97, 9.76], [2.77, 6.94, 5.62], [3.59, 8.2, 8.28], [0.83, 2.14, 7.94], [10.18, 5.48, 10.6], [5.73, 4.88, 2.47], [2.7, 0.02, 8.19], [2.83, 1.95, 10.03], [9.4, 9.91, 3.12], [8.21, 5.98, 6.06], [0.08, 5.49, 2.48], [3.68, 8.24, 0.88], [1.01, 8.32, 7.83], [9.05, 8.15, 7.47], [0.02, 6.42, 5.64], [6.45, 6.76, 4.16], [1.82, 4.51, 0.89], [0.46, 9.51, 1.4], [9.1, 9.8, 9.44], [1.23, 4.37, 6.56], [7.23, 4.19, 4.54], [1.91, 6.57, 9.89], [1.89, 4.23, 8.93], [1.5, 7.26, 1.55], [1.13, 2.52, 5.01], [5.16, 1.21, 0.97], [5.12, 7.11, 6.73], [3.59, 6.75, 3.25], [7.23, 0.62, 2.53], [4.12, 5.9, 9.04], [5.25, 1.3, 8.66], [6.27, 5.1, 10.4], [7.16, 2.81, 8.16], [4.79, 0.05, 3.03], [9.2, 1.84, 3.71], [9.32, 7.56, 1.91], [8.06, 5.34, 1.73], [7.3, 0.7, 10.26], [8.75, 10.3, 5.43], [4.92, 10.2, 6.97], [7.92, 7.31, 10.12], [7.67, 0.17, 7.55], [5.23, 2.75, 6.26], [3.64, 0.81, 5.05], [6.92, 8.71, 6.08], [3.05, 1.8, 2.67], [10.45, 10.44, 7.44], [4.45, 3.46, 0.93], [6.0, 9.48, 0.95], [9.43, 1.09, 1.12], [8.38, 3.46, 10.36], [3.37, 4.18, 2.85], [7.71, 2.2, 5.83], [3.92, 5.87, 0.92], [9.26, 1.63, 8.95], [4.69, 8.87, 4.93], [0.95, 0.42, 3.46], [6.01, 4.97, 7.37], [4.8, 4.97, 4.78], [6.32, 0.44, 4.99], [0.3, 2.86, 0.0], [3.02, 10.56, 0.99], [0.84, 2.96, 2.6], [3.12, 2.33, 7.28], [1.76, 5.13, 4.32], [8.84, 8.02, 4.63], [5.34, 2.52, 3.55], [9.98, 4.21, 4.43], [9.48, 3.73, 6.68], [8.27, 5.24, 8.48], [3.63, 4.74, 6.85]], "P": [[10.18, 3.89, 8.77], [8.33, 9.54, 1.07], [1.67, 0.76, 6.27], [7.09, 7.03, 7.84], [3.34, 3.19, 4.92], [1.23, 1.21, 1.23], [8.77, 6.03, 3.77], [5.37, 7.53, 10.04], [2.19, 6.3, 7.67], [9.44, 3.47, 1.83], [10.56, 8.84, 5.76], [4.95, 8.46, 2.71], [6.22, 2.77, 10.26], [9.87, 1.61, 6.02]]}}, "density": {"method": "The volume that VASP's r²SCAN gave after the learned potential's quench.", "known_error": "Against 31 measured amorphous metals it was 3% high on average, and its root-mean-square error in a change was 9%.", "g_per_cm3": 7.18}}